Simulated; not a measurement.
{"formula": "ReSeS", "space_group": "P-1", "property": "effective masses", "method": {"name": "r²SCAN+rVV10 without spin–orbit coupling or phonons, as the bare bands' conductivity masses, averaged over each edge's carriers at 300 K", "program": "The DFT code and BoltzTraP2 26.3.1", "known_error": "In our tests against HSE06 with spin–orbit coupling, r²SCAN's mean masses were 8% off for the electrons of 12 semiconductors and 13% off for the holes of nine, which were mostly too light."}, "notes": ["A carrier's mass is the harmonic mean over directions.", "The distance to the next band is the least at one k-point, among the states within 0.1 eV of the edge.", "Spin–orbit coupling on its heavy atoms can change the masses markedly.", "Coordinates of k are in the reciprocal axes of the conventional cell.", "The remaining notes are on the crystal's structure and ground state.", "The gap in r²SCAN+rVV10 is typically 20 to 30% too narrow, by our tests.", "With spin–orbit coupling a gap in r²SCAN+rVV10 is usually too narrow, so it needn't be nearer the real one than the gap without."], "values": {"electron_mass_mₑ": 0.78, "electron_masses_by_direction_mₑ": {"at 23° from the normal to the bc plane": 0.5, "at 19° from b": 0.59, "at 19° from the normal to the ab plane": 6.1}, "electron_mass_within_layers_mₑ": 0.57, "electron_density_of_states_mass_mₑ": 1.6, "effective_density_of_conduction_states_at_300_K_per_cm3": 5.2e+19, "conduction_bottom_at": "zone-boundary point k = (0, 0, 0.5)", "distance_to_the_next_conduction_band_eV": 0.54, "hole_mass_mₑ": 1.2, "hole_masses_by_direction_mₑ": {"at 16° from the normal to the ac plane": 0.8, "at 21° from c": 1.2, "at 23° from [101]": 2.7}, "hole_mass_within_layers_mₑ": 1.1, "hole_density_of_states_mass_mₑ": 2.2, "effective_density_of_valence_states_at_300_K_per_cm3": 8.4e+19, "valence_top_at": "near k = (0.03, 0.12, −0.22)", "distance_to_the_next_valence_band_eV": 0.09}, "structure": {"cell": {"a": 6.484, "b": 6.645, "c": 6.549, "alpha": 90.24, "beta": 104.97, "gamma": 118.58}, "sites": [["Re", "2i", 0.0105, 0.2066, 0.0027], ["Re", "2i", 0.4358, 0.182, 0.0085], ["Se", "2i", 0.2526, 0.6278, 0.207], ["Se", "2i", 0.2745, 0.3972, 0.7686], ["S", "2i", 0.2332, 0.8553, 0.755], ["S", "2i", 0.2396, 0.1032, 0.2775]], "relaxed_in": "r²SCAN+rVV10", "starting_structure": "a calculated one from the Open Quantum Materials Database"}, "ground_state": {"method": "r²SCAN+rVV10", "program": "dft", "energy_above_hull_meV_per_atom": 0, "magnetic_order": "none"}, "run_times": {"this_property": ["r²SCAN+rVV10 single point with band energies, 5 runs (12 atoms, 48 k-points): from 8 s (bands at 271 k-points) to 27 s (bands at 320 k-points) on 16 vCPUs, summing to 83 s.", "r²SCAN+rVV10 single point with band energies (12 atoms, 48 k-points, bands at 2 k-points): 18 s on 4 vCPUs (Intel Xeon).", "BoltzTraP2, band interpolation and Boltzmann transport (12 atoms, 5 bands, 640 irreducible k-points): 13 s on 4 vCPUs (AMD EPYC).", "Together these used 24 vCPU-minutes."]}}